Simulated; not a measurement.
{"formula": "Gd2O2Se", "space_group": "P6_3/mmc", "property": "magnetic ordering temperature, exchange couplings and magnons", "method": {"name": "r²SCAN fit to collinear orders' energies, with a classical Monte Carlo", "program": "The DFT code and UppASD 6.0.2", "known_error": "Our tests had too few crystals with such spins to give its error."}, "notes": ["These values belong to the calculated collinear order, which may well not be the real one, and another order would have others.", "The couplings are from the energies of collinear orders, with the relaxed crystal held. 12 runs were made, in cells of up to 20 atoms. The k-meshes have 24 to 72 points.", "The Curie–Weiss temperature is much rougher than an ordering temperature, and can have the wrong sign where couplings compete.", "A coupling's neighbours are the number of such pairs that an atom of its first site has, on average.", "With the same couplings, quantum spins S would have mean-field and Curie–Weiss temperatures (S + 1)/S times as large as these classical ones.", "The model leaves out the spins' dipolar energy, which matters where they order at a few kelvin.", "The remaining notes are on the crystal's structure and ground state.", "The gap in r²SCAN is typically 20 to 30% too narrow, by our tests.", "r²SCAN can choose the wrong magnetic order, or give one to a crystal that really has none."], "caution": "Some of these results are doubtful; see the notes after them.", "values": {"neel_temperature_K": null, "mean_field_temperature_K": null, "curie_weiss_temperature_K": -30, "model_keeps_the_order": null, "magnon_bandwidth_meV": null, "mean_spins_with_what_they_induce_μB": {"Gd": 7.0}, "chief_couplings": [{"pair": "Gd–Gd", "distance_Å": 3.66, "neighbours": 3, "spins": "67% opposed", "J_meV": -0.88}, {"pair": "Gd–Gd", "distance_Å": 3.88, "neighbours": 6, "spins": "67% opposed", "J_meV": -0.6}, {"pair": "Gd–Gd", "distance_Å": 4.03, "neighbours": 1, "spins": "opposed", "J_meV": -0.97}, {"pair": "Gd–Gd", "distance_Å": 5.34, "neighbours": 3, "spins": "parallel", "J_meV": -0.02}, {"pair": "Gd–Gd", "distance_Å": 5.6, "neighbours": 6, "spins": "33% opposed", "J_meV": -0.09}, {"pair": "Gd–Gd", "distance_Å": 7.28, "neighbours": 6, "spins": "33% opposed", "J_meV": 0.01}]}, "structure": {"cell": {"a": 3.883, "c": 13.855}, "sites": [["Gd", "4f", "1/3", "2/3", 0.1045], ["O", "4f", "1/3", "2/3", 0.5627], ["Se", "2b", 0, 0, 0.25]], "relaxed_in": "r²SCAN", "starting_structure": "a calculated one from the Alexandria database"}, "ground_state": {"method": "r²SCAN", "program": "dft", "energy_above_hull_meV_per_atom": 5, "magnetic_order": "antiferromagnetic"}, "notes_on_the_results": {"notes": ["They are fitted to E = −Σ J e·e over pairs of unit vectors, so a positive J favours parallel spins. There are 6 couplings, out to 7.3 Å, which take in those of longer bonds. The fit has no separate term for 2 bonds within that reach, the shortest at 6.60 Å, so their couplings are either missing or taken in by others. The fit misses the energies by 0.02 meV per spin, where those energies span 5.3 meV per spin.", "All of one atom's couplings add up to: Gd +2.81 meV. In such a sum each counts as positive where it favours this order. In the model, parallel spins lie 5.3 meV per spin above this order, with the structure held.", "Cooled in UppASD, the model ends in a spiral or canted state, 0.02 meV per spin below this order. That gain is 1.6% of the cooled state's energy. In that state the Gd–Gd pairs at 3.88 Å that are parallel in this order have a mean cosine of 0.00, and the Gd–Gd pairs at 3.88 Å that are opposed in this order have a mean cosine of −0.54. The gain is under twice what the fit misses its own energies by, so it doesn't show which state is really lower.", "In a classical Monte Carlo (UppASD) the cooled state orders at 3.5 K, against 11 K in mean field. Since that state isn't the collinear order that was calculated, neither of its temperatures is given as a value.", "The remaining notes are on the crystal's structure and ground state.", "The crystal lies 5 meV per atom above another structure of this formula, a measured one (COD 2310835) in space group P-3m1."]}, "run_times": {"this_property": ["r²SCAN single point, 12 runs (spin-polarised): from 6 s (10 atoms, 72 k-points) to 13 s (20 atoms, 24 k-points) on 4 vCPUs (AMD EPYC), summing to 1.9 min.", "UppASD, classical Heisenberg Monte Carlo temperature scan with the model's ground state (8 spins and 100 couplings per cell, supercells of some thousands of spins): 1.9 min on 16 vCPUs (AMD EPYC).", "Together these used 37 vCPU-minutes."]}}